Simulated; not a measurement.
{"formula": "YMg2Zn4", "space_group": "Immm", "property": "electric field gradients and quadrupole couplings", "method": {"name": "r²SCAN", "program": "dft", "known_error": "In our tests on 74 crystals, 83 quadrupole couplings of various elements lay typically 10% from the measured ones, and within 25% four times in five, though small ones can be far off."}, "notes": ["The gradients are for atoms at rest. Vzz is the tensor's principal value of largest size. A coupling is the size of eQVzz/h, for the isotope's tabulated quadrupole moment Q (Stone, IAEA, INDC(NDS)-0833, 2021). A site's number counts its element's sites in the structure's order."], "caution": "Some of these results are doubtful; see the notes after them.", "structure": {"cell": {"a": 3.452, "b": 4.371, "c": 17.672}, "sites": [["Y", "2a", 0, 0, 0], ["Mg", "4j", 0.5, 0, 0.3026], ["Zn", "4i", 0, 0, 0.4282], ["Zn", "4j", 0.5, 0, 0.144]], "relaxed_in": "r²SCAN", "starting_structure": "a calculated one from the Alexandria database"}, "values": {"sites": {"Y": {"Vzz_1e21_V_per_m2": -4.66, "asymmetry": 0.6}, "Mg": {"Vzz_1e21_V_per_m2": -0.79, "asymmetry": 0.11, "isotope": "25Mg", "quadrupole_coupling_size_MHz": 3.78, "highest_NQR_line_MHz": 1.13}, "Zn1": {"Vzz_1e21_V_per_m2": 6.09, "asymmetry": 0.75, "Vzz_axis": "along a", "isotope": "67Zn", "quadrupole_coupling_size_MHz": 18.0, "highest_NQR_line_MHz": 4.95}, "Zn2": {"Vzz_1e21_V_per_m2": 6.37, "asymmetry": 0.09, "Vzz_axis": "along a", "isotope": "67Zn", "quadrupole_coupling_size_MHz": 18.8, "highest_NQR_line_MHz": 5.63}}}, "ground_state": {"method": "r²SCAN", "program": "dft", "energy_above_hull_meV_per_atom": 45, "magnetic_order": "none"}, "notes_on_the_results": {"notes": ["At Y and Mg, a coarser mesh of k-points may change the gradient by up to a quarter, or by 0.04 × 10²¹ V/m² where it is small."]}, "run_times": {"this_property": ["r²SCAN single point with electric field gradients, 2 runs (7 atoms): 13 s (1,620 k-points) and 19 s (3,072 k-points) on 16 vCPUs (AMD EPYC)."]}}